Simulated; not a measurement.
{"formula": "Cu2O", "space_group": "Pn-3m", "property": "a dopant's or impurity's charge states, levels and formation energy", "of": {"defect": "Pd on Cu's site"}, "series": ["Guests on Cu's site in Cu2O (Pn-3m)", "Pd on Cu's site in different crystals"], "results": {"r²SCAN": {"method": {"name": "r²SCAN supercell at one k-point, searched from several starting structures in PBEsol, corrected for its size, and set against HSE06's band edges, with the energies of the states that are stable or nearly so from a larger supercell of 120 atoms", "program": "VASP 6.6.1 for the supercells and the alignment of the band edges, and our DFT code for the host's permittivities, gap in HSE06 and competing phases, with our own scripts for the search, the relaxations and the size correction", "known_error": "As it's run here, against 33 measured levels of 4d and 5d metals on a site (21 in Si or Ge), this method was 0.18 eV off on average, or 14% of the gap (35% at worst), and mostly too high, where guessing mid-gap is 26% off. Any that it didn't find in the gap (5) count as at its edge. That passed our mark. The tests of the method as it's run here weren't blind: the calculation, and our rules for which values count, were refined after results on those cases had been seen, though nothing was fitted to them. Formation energies were checked only for 8 interstitial 3d metals in Si, and were 0.43 eV (16%) from measured ones on average, and mostly too low.", "formation_energies": "They are VASP's, all lowered by 0.02 eV, which is our DFT code's difference from it on single points at a charge of 0, each with its own elements. That is because VASP's PAW files here are lighter."}, "values": {"host_band_gap_in_HSE06_eV": 2.03, "stable_charges": [1, 0, -1], "transition_levels": [{"charges": "+1/0", "above_valence_band_eV": 0.73, "below_conduction_band_eV": 1.31}, {"charges": "0/-1", "above_valence_band_eV": 1.43, "below_conduction_band_eV": 0.61}], "formation_energy_with_fermi_level_at_valence_band_top_eV": {"+1": 0.19, "0": 0.91, "-1": 2.34}, "formation_energy_with_fermi_level_in_mid_gap_eV": 0.91, "growth_for_these_energies": {"favours_the_defect": "most", "chemical_potentials_from_elements_at_0_K_eV": {"Pd": -0.4, "Cu": 0.0}, "in_equilibrium_with": ["the phases into which the crystal would decompose, in its place", "elemental Cu", "solid PdCu₈ from Alexandria"]}, "unpaired_electrons": {"+1": 0, "0": 1, "-1": 0}, "capture_of_a_carrier": {"charge_before": 1, "captures": "electron", "zero_phonon_line_eV": 1.31, "relaxation_energy_eV": 0.04, "mean_phonon_energy_meV": null, "huang_rhys_factor": null, "classical_barrier_to_nonradiative_capture_eV": null, "emission_peak_if_radiative_eV": 1.27, "emission_width_at_300_K_eV": 0.1}}, "bader_charges": {"method": "Bader's partition of r²SCAN's density in our DFT code, on VASP's structures and spins, in units of e. They are usually much smaller than formal charges.", "by_the_cell's_charge": {"+1": {"guest": 0.31, "atom_that_it_replaces": 0.57, "nearest_neighbours": [{"element": "O", "count": 2, "mean_charge": -1.07, "in_the_perfect_crystal": -1.15}]}, "0": {"guest": 0.2, "atom_that_it_replaces": 0.57, "nearest_neighbours": [{"element": "O", "count": 2, "mean_charge": -1.1, "in_the_perfect_crystal": -1.15}]}, "−1": {"guest": 0.01, "atom_that_it_replaces": 0.57, "nearest_neighbours": [{"element": "O", "count": 2, "mean_charge": -1.11, "in_the_perfect_crystal": -1.15}]}}}, "second_code": {"method": "Our DFT code repeated the stable states in r²SCAN as single points on VASP's structures and spins, with its own PAW files and its own energies of the elements. It then searched each for a lower electronic state, with the spin free and the atoms held. The structures, the band edges, any change in a larger supercell and any hydrogen-like estimate are taken from the first calculation, so those aren't checked.", "levels_above_valence_band": {"(+1/0)": {"VASP_eV": 0.73, "dft_eV": 0.72, "difference_as_percent_of_the_gap": -0.4}, "(0/−1)": {"VASP_eV": 1.43, "dft_eV": 1.4, "difference_as_percent_of_the_gap": -1.0}}, "formation_energy_from_the_elements_in_mid_gap": {"VASP_eV": 0.53, "dft_eV": 0.51, "difference_as_percent": -3.9}, "search_by_charge": {"+1": "It found no state more than 0.05 eV lower.", "0": "It found no state more than 0.05 eV lower.", "−1": "It found no state more than 0.05 eV lower."}}, "g0w0": {"method": "Our DFT code ran G₀W₀ from r²SCAN, without spin–orbit coupling, on the host's own cell, with a k-mesh of 4×4×4, and on the defect's closed shells, with the supercell's 54 sites and one k-point. A closed shell's quasiparticle gives the level with the atoms held, and our own code corrects that for the cell's size, taking its charge as a point. VASP's energy of the relaxation that follows is added where an electron leaves, and subtracted where one arrives. A level that takes several electrons at once is the mean of its steps. These levels weren't converged in the cell's size or checked against measurements, and a d or f level can depend strongly on the functional from which G₀W₀ starts.", "host's_gap_eV": 1.7, "levels": {"(+1/0)": {"r²SCAN's_level_as_percent_of_HSE06's_gap": 36, "doubt": "Our DFT code warned of this quasiparticle, or it mixes several of r²SCAN's orbitals.", "G₀W₀'s_level_above_its_valence_band_eV": 0.2, "as_percent_of_its_gap": 12, "steps": [{"from_charge": 1, "to_charge": 0, "G₀W₀'s_level_with_the_atoms_held_eV": 0.2, "r²SCAN's_relaxation_energy_eV": 0.04, "change_in_a_larger_supercell_eV": 0.04}]}, "(0/−1)": {"r²SCAN's_level_as_percent_of_HSE06's_gap": 70, "G₀W₀'s_level_above_its_valence_band_eV": 1.07, "as_percent_of_its_gap": 63, "steps": [{"from_charge": -1, "to_charge": 0, "G₀W₀'s_level_with_the_atoms_held_eV": 1.06, "r²SCAN's_relaxation_energy_eV": 0.07, "change_in_a_larger_supercell_eV": -0.06}]}}}}, "HSE06": {"method": {"name": "HSE06 supercell at one k-point, with the atoms relaxed from where r²SCAN left them after a search in PBEsol, and corrected for its size, with r²SCAN's changes of energy in a larger supercell of 120 atoms", "program": "Our DFT code, after the semilocal runs in VASP 6.6.1, with our own scripts for the search, the relaxations and the size correction", "known_error": "As it's run here, against 33 measured levels of 4d and 5d metals on a site (21 in Si or Ge), this method was 0.12 eV off on average, or 10% of the gap (32% at worst), and mostly too high, where guessing mid-gap is 26% off. Any that it didn't find in the gap (6) count as at its edge. That passed our mark. The tests of the method as it's run here weren't blind: the calculation, and our rules for which values count, were refined after results on those cases had been seen, though nothing was fitted to them."}, "values": {"host_band_gap_eV": 2.03, "stable_charges": [1, 0, -1], "transition_levels": [{"charges": "+1/0", "above_valence_band_eV": 0.15, "below_conduction_band_eV": 1.88}, {"charges": "0/-1", "above_valence_band_eV": 1.26, "below_conduction_band_eV": 0.77}], "capture_of_a_carrier": {"charge_before": -1, "captures": "hole", "zero_phonon_line_eV": 1.26, "relaxation_energy_eV": 0.07, "mean_phonon_energy_meV": null, "huang_rhys_factor": null, "classical_barrier_to_nonradiative_capture_eV": null, "emission_peak_if_radiative_eV": 1.19, "emission_width_at_300_K_eV": 0.14}}}, "DD-RSH-CAM": {"method": {"name": "DD-RSH-CAM supercell at one k-point, with the atoms relaxed from where r²SCAN left them after a search in PBEsol, and corrected for its size, with r²SCAN's changes of energy in a larger supercell of 120 atoms", "program": "Our DFT code, after the semilocal runs in VASP 6.6.1, with our own scripts for the search, the relaxations and the size correction", "known_error": "As it's run here, against 31 measured levels of 4d and 5d metals on a site (21 in Si or Ge), this method was 0.17 eV off on average, or 13% of the gap (32% at worst), and mostly too high, where guessing mid-gap is 25% off. Any that it didn't find in the gap (6) count as at its edge. That passed our mark. It gave no value for 2 more. The tests of the method as it's run here weren't blind: the calculation, and our rules for which values count, were refined after results on those cases had been seen, though nothing was fitted to them."}, "values": {"host_band_gap_eV": 2.34, "stable_charges": null, "transition_levels": [{"charges": "0/-1", "above_valence_band_eV": null, "below_conduction_band_eV": null}]}}}, "agreement": "The functionals r²SCAN and HSE06 agree that this defect can turn positive (a donor level) or negative (an acceptor level), and that it is stable at a charge of +1, 0 and −1. A level counts here however deep it is, and needn't dope the crystal. The defect has no settled list of charges in DD-RSH-CAM. Of the levels that can be compared, (+1/0) differs most: r²SCAN and HSE06 put it 36% and 7% of the way up their gaps, and differ by 29% of the gap. Levels that aren't settled in DD-RSH-CAM are left out of this comparison, and may differ more. These results aren't independent: the hybrids start from r²SCAN's structures and spins, or from each other's, and try no other charge, and r²SCAN takes HSE06's band edges.", "formation_energy_from_the_elements_in_mid_gap": {"about": "The guest comes from its element at 0 K, and any atom that it replaces returns to its own, so no compound limits their chemical potentials. The Fermi level is in the middle of HSE06's gap, and each method has its own lowest charge there. The elements have r²SCAN's structures and magnetic orders in each method, but for weak moments and moves worth under 0.05 eV, and any change that r²SCAN found in a larger supercell is added in each. Unless it's noted otherwise, the r²SCAN and rev-vdW-DF2 values are VASP's, shifted by our DFT code's difference from it on single points in r²SCAN. The HSE06 value comes from the same code and supercells as its levels, with no dispersion forces. The rev-vdW-DF2 value comes from single points in VASP on r²SCAN's structures and spins, at each charge within 0.5 eV of the lowest in r²SCAN. HSE06's and rev-vdW-DF2's formation energies haven't been checked against measurements. HSE06's value rests on elemental Pd, and a hybrid is poorly suited to a metal with partly filled d bands.", "r²SCAN": {"program": "VASP, shifted towards our DFT code", "charge": 0, "energy_eV": 0.51}, "HSE06": {"program": "our DFT code", "charge": 0, "energy_eV": 0.58, "by_charge_with_fermi_level_at_valence_band_top_eV": {"+1": 0.43, "0": 0.58, "−1": 1.84}}, "rev-vdW-DF2": {"program": "VASP, shifted towards our DFT code", "charge": 0, "energy_eV": 0.69}, "agreement": {"on_the_sign": "they agree", "spread_eV": 0.18, "spread_as_percent_of_the_mean_size": 30}}, "explaining_quantities": {"about": "These are for the first supercell, and the charges that came out stable, except those whose energy is only an estimate. Each functional relaxes from the last one's structure, and stops once it's predicted to gain under 8 meV more (16 in r²SCAN, after its first step), so distances may be a few hundredths of an Å off its own minimum, or still the last one's. One k-point can split bonds that should be equal, by as much as 6% for a soft centre in a narrow gap, and so a splitting of that size doesn't show a real distortion. A guest's move off its site may be false too. Orbitals are Kohn–Sham ones at the supercell's one k-point, which misses the band edges, and count from that functional's own valence-band top with no correction for the cell's charge, so they aren't transition levels. The nearest atoms needn't all be bonded.", "host_band_edges_on_r²SCAN's_structure_with_the_mean_potentials_aligned": {"r²SCAN": {"valence_band_top_eV": 0.0, "conduction_band_bottom_eV": 0.79}, "HSE06": {"valence_band_top_eV": -0.82, "conduction_band_bottom_eV": 1.21}}, "host_static_permittivity_in_r²SCAN_principal_values": [9.2, 9.2, 9.2], "r²SCAN": {"moments_and_shares": "within VASP's atomic spheres", "nearest_atoms_of_the_replaced_atom_Å": {"O": [1.84, 1.84]}, "by_charge": {"+1": {"nearest_atoms_Å": {"O": [2.02, 2.02]}, "guest_off_its_site_Å": 0.0, "largest_move_of_a_host_atom_Å": 0.18, "the_cell's_moment_μB": 0, "highest_filled_orbital": {"eV": -0.16, "percent_on_the_guest": 4}, "lowest_empty_orbital": {"eV": 0.05, "percent_on_the_guest": 25}}, "0": {"nearest_atoms_Å": {"O": [2.05, 2.05]}, "guest_off_its_site_Å": 0.0, "largest_move_of_a_host_atom_Å": 0.21, "the_cell's_moment_μB": 1, "moment_on_the_guest_μB": 0.37, "highest_filled_orbital": {"eV": 0.03, "percent_on_the_guest": 23}, "lowest_empty_orbital": {"eV": 0.4, "percent_on_the_guest": 31}}, "-1": {"nearest_atoms_Å": {"O": [2.07, 2.07]}, "guest_off_its_site_Å": 0.01, "largest_move_of_a_host_atom_Å": 0.24, "the_cell's_moment_μB": 0, "highest_filled_orbital": {"eV": 0.5, "percent_on_the_guest": 32}, "lowest_empty_orbital": {"eV": 1.25, "percent_on_the_guest": 2}}}}, "HSE06": {"moments_and_shares": "Hirshfeld's and Voronoi's, in our DFT code", "nearest_atoms_of_the_replaced_atom_Å": {"O": [1.84, 1.84]}, "by_charge": {"+1": {"nearest_atoms_Å": {"O": [1.98, 1.98]}, "guest_off_its_site_Å": 0.0, "largest_move_of_a_host_atom_Å": 0.15, "the_cell's_moment_μB": 0, "highest_filled_orbital": {"eV": -0.17, "percent_on_the_guest": 1}, "lowest_empty_orbital": {"eV": 0.64, "percent_on_the_guest": 31}}, "0": {"nearest_atoms_Å": {"O": [2.03, 2.03]}, "guest_off_its_site_Å": 0.0, "largest_move_of_a_host_atom_Å": 0.19, "the_cell's_moment_μB": 1, "moment_on_the_guest_μB": 0.47, "highest_filled_orbital": {"eV": 0.02, "percent_on_the_guest": 23}, "lowest_empty_orbital": {"eV": 1.41, "percent_on_the_guest": 36}}, "-1": {"nearest_atoms_Å": {"O": [2.06, 2.06]}, "guest_off_its_site_Å": 0.01, "largest_move_of_a_host_atom_Å": 0.22, "the_cell's_moment_μB": 0, "highest_filled_orbital": {"eV": 0.8, "percent_on_the_guest": 36}, "lowest_empty_orbital": {"eV": 2.52, "percent_on_the_guest": 1}}}}, "DD-RSH-CAM": {"moments_and_shares": "Hirshfeld's and Voronoi's, in our DFT code", "nearest_atoms_of_the_replaced_atom_Å": {"O": [1.84, 1.84]}, "by_charge": {"0": {"is_settled": false, "nearest_atoms_Å": {"O": [2.02, 2.02]}, "guest_off_its_site_Å": 0.0, "largest_move_of_a_host_atom_Å": 0.18, "the_cell's_moment_μB": 1, "moment_on_the_guest_μB": 0.42, "highest_filled_orbital": {"eV": 0.73, "percent_on_the_guest": 6}, "lowest_empty_orbital": {"eV": 2.62, "percent_on_the_guest": 34}}, "-1": {"is_settled": false, "nearest_atoms_Å": {"O": [2.04, 2.04]}, "guest_off_its_site_Å": 0.01, "largest_move_of_a_host_atom_Å": 0.21, "the_cell's_moment_μB": 0, "highest_filled_orbital": {"eV": 1.06, "percent_on_the_guest": 40}, "lowest_empty_orbital": {"eV": 2.89, "percent_on_the_guest": 2}}}}}, "structure": {"host": {"relaxed_in": "r²SCAN", "relaxed_by": "our DFT code", "origin_choice": 2, "cell": {"a": 4.247}, "sites": [["Cu", "4b", 0, 0, 0], ["O", "2a", 0.25, 0.25, 0.25]], "starting_structure": "a measured one from the Crystallography Open Database"}, "defect_in_r²SCAN": {"supercell_vectors_Å": [[0.0, -4.247, -8.493], [-8.493, 0.0, 4.247], [-4.247, 8.493, 0.0]], "the_16_nearest_atoms_from_the_guest_by_charge_Å": {"+1": [["O", 1.17, 1.17, 1.16], ["O", -1.18, -1.17, -1.16], ["Cu", -2.01, 2.01, 0.0], ["Cu", -2.01, 0.01, 2.01], ["Cu", 2.01, -2.01, 0.0], ["Cu", 2.01, -0.01, -2.02], ["Cu", 0.0, 2.02, -2.04], ["Cu", 0.0, -2.03, 2.03], ["Cu", 0.01, 2.17, 2.15], ["Cu", -0.01, -2.18, -2.15], ["Cu", 2.18, 0.03, 2.18], ["Cu", -2.18, -0.04, -2.18], ["Cu", 2.2, 2.18, 0.03], ["Cu", -2.2, -2.19, -0.03], ["O", -1.02, 3.16, -1.03], ["O", 1.02, -3.17, 1.02]], "0": [["O", 1.19, 1.19, 1.17], ["O", -1.19, -1.19, -1.17], ["Cu", -2.02, 2.02, 0.0], ["Cu", 2.02, -2.02, 0.0], ["Cu", -2.02, 0.01, 2.03], ["Cu", 2.02, -0.01, -2.03], ["Cu", 0.01, 2.03, -2.06], ["Cu", 0.0, -2.04, 2.05], ["Cu", 0.02, 2.18, 2.15], ["Cu", -0.02, -2.18, -2.15], ["Cu", 2.19, 0.03, 2.17], ["Cu", -2.19, -0.03, -2.17], ["Cu", 2.2, 2.17, 0.01], ["Cu", -2.21, -2.18, -0.01], ["O", -1.02, 3.16, -1.04], ["O", 1.02, -3.17, 1.03]], "-1": [["O", 1.2, 1.2, 1.19], ["O", -1.21, -1.19, -1.19], ["Cu", 2.04, -2.06, 0.01], ["Cu", -2.04, -0.01, 2.06], ["Cu", -2.05, 2.05, -0.01], ["Cu", 2.04, 0.0, -2.07], ["Cu", 0.0, 2.05, -2.08], ["Cu", 0.0, -2.06, 2.08], ["Cu", 0.0, 2.16, 2.17], ["Cu", 2.18, -0.01, 2.15], ["Cu", 2.17, 2.16, -0.01], ["Cu", -0.01, -2.16, -2.17], ["Cu", -2.18, 0.0, -2.16], ["Cu", -2.18, -2.16, 0.0], ["O", -3.17, 1.05, 1.05], ["O", 3.17, -1.05, -1.06]]}}}, "notes": {"on all the methods": ["Charges from +3 to −1 were calculated, in a supercell of 54 atoms whose images lie 9.5 Å apart. There, at one mean-value k-point, away from Γ, VASP relaxed 33 defect structures with PBEsol, and then, with r²SCAN, the best at each charge that the defect held. A relaxation stops, often at its first step in the second functional, once it is predicted to gain under 4 meV more in the first or 8 meV in the second (16 after its first step), and that gain is counted. One that runs out of steps may have up to 50 meV left. The size correction (after Kumagai and Oba) uses a static permittivity of 9.2. Of the structures in PBEsol, 20 began from random distortions, at charges of +1, 0 and −1. Where PBEsol left other forms near the best there, the lowest few were relaxed in r²SCAN too. That stage found no clearly lower state that is counted.", "Only the nearest neighbours are listed, so longer bonds may be left out.", "Every value leaves out spin–orbit coupling, which in r²SCAN narrows the host's gap by 0.09 eV (11%).", "The host was relaxed with its symmetry kept. On a coarser k-mesh that both codes took, VASP's gap with the supercell's PAW files differs from our DFT code's in HSE06 by +0.007 eV (+0.4%), and in DD-RSH-CAM by +0.018 eV (+0.8%).", "DD-RSH-CAM's share of exact exchange comes from the electronic permittivity in r²SCAN, and wasn't made self-consistent. Fitted to the screening in the random-phase approximation on r²SCAN's bands, its inverse range is 1.37 Å⁻¹.", "The search can still miss a lower structure. In 91 settled defects of a random sample, twelve further random starting structures at each charge that they held lowered the least energy at some Fermi level by over 0.1 eV in 11, in r²SCAN's first supercell. The median of those falls was 0.4 eV (17% of the gap), and the largest 1.9 eV. Counting unstable charges too, 27 of 424 states fell by over 0.1 eV. This record's values include no such further random structures.", "To scale any error here, 0.1 eV is 4.9% of this crystal's gap in HSE06. The tests and other runs of ours that the methods' notes cite mostly used earlier builds of the programs."], "on r²SCAN": ["Aligned by the mean electrostatic potential, HSE06's valence-band top lies 0.82 eV below r²SCAN's, and its conduction-band bottom 0.42 eV above r²SCAN's, whose gap is 0.79 eV with the supercell's settings. Unless it is said below, a deep level stays put while those edges move, so its depth changes by that edge's shift.", "With r²SCAN, VASP also relaxed the states that are stable or nearly so in a larger supercell, of 120 atoms whose images lie 12.7 Å apart, and corrected them likewise. That changed their energies by +0.01 eV at +1, +0.05 eV at 0 and −0.01 eV at −1. The results include those changes, while the structures and the relaxation that follows a capture are the first cell's. Any other charge takes the change of the nearest one that was repeated. Counting from the valence-band top, the first cell alone gave (+1/0) at 0.69 eV; (0/−1) at 1.48 eV.", "At a charge of +1, it has 2 O at 2.02 Å, where Cu had 2 O at 1.84 Å. At a charge of 0, with one unpaired electron and 35% of the atoms' spin on one Pd, it has 2 O at 2.05 Å, where Cu had 2 O at 1.84 Å. At a charge of −1, it has 2 O at 2.07 Å, where Cu had 2 O at 1.84 Å.", "These energies put the crystal 34 meV per atom above its competing phases of other formulas, so it is taken as level with them, which narrows the chemical potentials' range or fixes them.", "At a charge of +1 the defect can capture an electron from the conduction-band bottom, which frees 1.31 eV. The atoms then move, by 0.6 amu^½ Å in mass-weighted distance, and give 0.04 eV to phonons, so the emission peaks at 1.27 eV. They relax too little within the cell for the phonons' energy to be told from noise, but by a classical estimate the band is 0.10 eV wide at half its height at 300 K. As it came, that energy is 46 meV, for a Huang–Rhys factor of 0.8, which is only for information. The two states' parabolas cross 11.4 eV up, which is the classical barrier to capture without light. Any error in HSE06's gap passes into these energies. This isn't the light of a transition within Pd's own d or f shells, which wasn't calculated. With so little relaxation the barrier can't be told from noise either. In our tests of an earlier version of this method in GaN, emission peaks were 0.15 to 0.9 eV too low, or 4 to 26% of its gap.", "Where Pd has a partly filled d or f shell, its levels are less sure, since r²SCAN misplaces such a shell.", "O₂ is taken as no richer than at 1000 K and 1 bar, and all else is at 0 K.", "The level (+1/0) lies inside r²SCAN's own valence band, and would leave the gap if it moved with that edge to HSE06's.", "The chemical potentials rest on energies at 0 K in r²SCAN, by our DFT code, of the elements, the host and any competing phases, each relaxed within its symmetry and searched for lower magnetic states in small cells. Those phases were picked from lists of known and predicted crystals by earlier calculations and learned potentials' estimates, so one may have been missed. Unmeasured cells that seem to be only the host with a little of the guest weren't counted.", "The potentials depend on a compound of which our lists have no measured structure. If it isn't really so stable, the defect would usually cost less."], "on HSE06": ["Our DFT code then relaxed the perfect cell and three of the defect's structures in HSE06, on the same lattice. The perfect cell's atoms moved by up to 0.01 Å, which gained 0.01 eV, and the defect's structures were given the same moves beforehand. The valence-band top is the perfect cell's highest level, moved by HSE06's step from its k-point to the true top, and the gap of 2.0 eV is HSE06's by our DFT code.", "At each structure's end our DFT code searched for a lower electronic state, with the net spin free. The atoms were held in that search, so it can miss a state that is lower only once they have moved. For the states that count it found none more than 0.03 eV lower.", "With r²SCAN, VASP also relaxed the states that are stable or nearly so in a larger supercell, of 120 atoms whose images lie 12.7 Å apart, and corrected them likewise. That changed their energies by +0.01 eV at +1, +0.05 eV at 0 and −0.01 eV at −1. HSE06 wasn't run in that cell, and its energies at those charges are given the same changes. Any other charge takes the change of the nearest one that was repeated.", "As the Fermi level rises through the gap, the defect's charge goes from +1 to 0, then −1. (+1/0) lies 0.15 eV above the valence-band top and 1.88 eV below the conduction-band bottom. (0/−1) lies 1.26 eV above the valence-band top and 0.77 eV below the conduction-band bottom.", "Counting from the valence-band top, the study from r²SCAN's energies, in the same gap, has (+1/0) at 0.73 eV; (0/−1) at 1.43 eV.", "At a charge of +1, it has 2 O at 1.98 Å, where Cu had 2 O at 1.84 Å. At a charge of 0, with one unpaired electron and 42% of the atoms' spin on one Pd, it has 2 O at 2.03 Å, where Cu had 2 O at 1.84 Å. At a charge of −1, it has 2 O at 2.06 Å, where Cu had 2 O at 1.84 Å.", "The defect's own relaxation in HSE06 gained 0.04 eV at +1, 0.02 eV at 0 and 0.01 eV at −1.", "At a charge of −1 the defect can capture a hole from the valence-band top, which frees 1.26 eV. The atoms then move, by 1.5 amu^½ Å in mass-weighted distance, and give 0.07 eV to phonons, so the emission peaks at 1.19 eV. Of that relaxation, 0.03 eV is the correction for the cell's size, mostly for the ions' polarisation beyond it. The motion and its forces are only those within the cell. They relax too little within the cell for the phonons' energy to be told from noise, but by a classical estimate the band is 0.14 eV wide at half its height at 300 K. As it came, that energy is 56 meV, for a Huang–Rhys factor of 1.3, which is only for information. The two states' parabolas cross 5.0 eV up, which is the classical barrier to capture without light. Any error in HSE06's gap passes into these energies. This isn't the light of a transition within Pd's own d or f shells, which wasn't calculated. With so little relaxation the barrier can't be told from noise either. This hybrid's light, as it's calculated here, wasn't checked against measurement.", "Where Pd has a partly filled d or f shell, its levels are less sure, since its starting structures and spins come from semilocal functionals, and a hybrid too can misplace such a shell."], "on DD-RSH-CAM": ["Our DFT code then relaxed the perfect cell and three of the defect's structures in DD-RSH-CAM, on the same lattice. The perfect cell's atoms moved by up to 0.01 Å, which gained 0.01 eV, and the defect's structures were given the same moves beforehand. The valence-band top is the perfect cell's highest level, moved by DD-RSH-CAM's step from its k-point to the true top, and the gap of 2.3 eV is DD-RSH-CAM's by our DFT code. DD-RSH-CAM's share of exact exchange falls from 100% at short range to 12% at long range, which is the inverse of the crystal's electronic permittivity, and is half way between at 0.3 Å. In our tests DD-RSH-CAM gives Cu₂O its measured gap, but makes those of CuCl, CuBr and CuI 0.5 to 0.8 eV too wide.", "At each structure's end our DFT code searched for a lower electronic state, with the net spin held, since that search didn't finish in the perfect cell. The atoms were held in that search, so it can miss a state that is lower only once they have moved. For the states that count it found none more than 0.03 eV lower.", "With r²SCAN, VASP also relaxed the states that are stable or nearly so in a larger supercell, of 120 atoms whose images lie 12.7 Å apart, and corrected them likewise. That changed their energies by +0.01 eV at +1, +0.05 eV at 0 and −0.01 eV at −1. DD-RSH-CAM wasn't run in that cell, and its energies at those charges are given the same changes. Any other charge takes the change of the nearest one that was repeated.", "As the Fermi level rises through the gap, the defect's charge seems to go from 0 to −1. (0/−1) isn't settled, and came out 2.15 eV above the valence-band top and 0.19 eV below the conduction-band bottom. No positive state was found to be stable in the gap (though the crossing (+1/0) lies only 0.05 eV inside the valence band).", "Counting from the valence-band top, the study from r²SCAN's energies, in HSE06's gap of 2.0 eV, has (+1/0) at 0.73 eV; (0/−1) at 1.43 eV. That puts (+1/0) 1.31 eV and (0/−1) 0.61 eV below HSE06's conduction-band bottom.", "At a charge of 0, with one unpaired electron, it has 2 O at 2.02 Å, where Cu had 2 O at 1.84 Å. At a charge of −1, it has 2 O at 2.04 Å, where Cu had 2 O at 1.84 Å.", "The defect's own relaxation in DD-RSH-CAM gained 0.09 eV at +1, 0.04 eV at 0 and 0.03 eV at −1.", "The following capture's numbers are only for information, and aren't settled, since its level isn't. At a charge of −1 the defect can capture a hole from the valence-band top, which frees 2.15 eV. The atoms then move, by 1.4 amu^½ Å in mass-weighted distance, and give 0.08 eV to phonons, so the emission peaks at 2.07 eV. They relax too little within the cell for the phonons' energy to be told from noise, but by a classical estimate the band is 0.15 eV wide at half its height at 300 K. As it came, that energy is 59 meV, for a Huang–Rhys factor of 1.3, which is only for information. The two states' parabolas cross 13.7 eV up, which is the classical barrier to capture without light. Any error in DD-RSH-CAM's gap passes into these energies.", "Where Pd has a partly filled d or f shell, its levels are less sure, since its starting structures and spins come from semilocal functionals, and a hybrid too can misplace such a shell. "]}, "run_times": ["HSE06 single point, with a search for lower states, in our DFT code, 2 runs (54 atoms): 329 to 1,469 s each on 8 vCPUs (AMD EPYC, Intel Xeon).", "HSE06 relaxation, with a search for lower states, in our DFT code, 4 runs (54 atoms): 165 to 1,151 s each on 8 vCPUs (AMD EPYC, Intel Xeon).", "HSE06 band edges of the host in our DFT code (6 atoms): 7 s on 16 vCPUs (AMD EPYC).", "DD-RSH-CAM single point, with a search for lower states, in our DFT code, 2 runs (54 atoms): 1,272 to 2,139 s each on 8 vCPUs (AMD EPYC, Intel Xeon).", "DD-RSH-CAM relaxation, with a search for lower states, in our DFT code, 4 runs (54 atoms): 234 to 1,719 s each on 8 vCPUs (AMD EPYC).", "DD-RSH-CAM band edges of the host in our DFT code (6 atoms): 8 s on 16 vCPUs (AMD EPYC).", "HSE06 single point of a reference in our DFT code, 2 runs (1 atoms): 21 to 38 s each on 8 vCPUs (AMD EPYC).", "r²SCAN single point, with a search for lower states, in our DFT code, 4 runs (54 atoms): 55 to 105 s each on 8 vCPUs (Intel Xeon).", "r²SCAN single point of a reference in our DFT code, 2 runs (1 atoms): 3 to 4 s each on 8 vCPUs (AMD EPYC).", "G₀W₀ of the host in our DFT code (6 atoms): 28 s on 16 vCPUs (Intel Xeon).", "G₀W₀ of a doped supercell in our DFT code, 2 runs (54 atoms): 46 to 58 s each on 16 vCPUs (AMD EPYC)."]}